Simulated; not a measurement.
{"material": "amorphous SiO₂/largely crystalline HfO₂ with an oxide layer of 50% Po and 50% Y, at 3.6×10¹⁴ cations/cm²", "family": "thinner and thicker dipole layers between amorphous silica and largely crystalline hafnia", "design": {"dopant": "Y", "codopant": "Po", "share": 50, "cations": 4}, "added_cations_1e14_per_cm2": {"Po": 1.81, "Y": 1.81}, "method": "Learned potentials made this structure. NEP89 quenched the two films, and PET-MAD relaxed them, and then, with every mass set to 25 u, melted the middle of the stack at 5000 K, held it at 3200 K for 4.5 ps, cooled it to 1400 K in 9 ps and then to 100 K, and relaxed it. r²SCAN at 500 eV (PAW, Γ point, dipole correction) then relaxed it for up to 12 steps, towards 0.12 eV/Å. Atoms tagged 0 stayed where the potentials put them, and those tagged 2 moved as one body. The undoped stacks' and crystalline oxides' values were calculated beforehand in the DFT code, with the same PAW files. A threshold shift is the vacuum step of a blank, which is the same stack with a layer of HfO₂, less this stack's. The blank's layer has as many cations as this one. What HSE06 adds to the blank is taken from a blank with eight. No cell was tested for whether bonds still join the silica to the hafnia.", "check_against_measurements": "At this dose the method failed its check. With La, Al and Y, mean shifts from the blank were 0.165 V off, where predicting no shift gives 0.166, though the three came out in the measured order. From the stack with no layer, which wasn't the check's zero, they were 0.05 V off. The measured values were interpolated or scaled from other doses, and the other elements and quantities are unchecked at this one. No measured shift was compared for Po. Measured with Y alone, in other stacks: −0.14 V for 0.1 nm of its oxide, and −0.22 V for 0.7 nm (Zheng et al., IEEE Transactions on Electron Devices, 2022).", "limits": "There is no silicon channel, gate metal or fixed charge, and the layer was put at the interface by hand. The potentials have no explicit long-range electrostatics. PET-MAD's energies favour large dipoles more than r²SCAN's do, so it probably exaggerates differences between layers. The slab's free faces can set its gap. The melt's height is fixed by an assumed volume for each oxide, which the added thickness mostly repeats.", "note": "This is one small glass. Its step scatters from glass to glass by 0.6 to 1.2 V, depending on the layer, so only the mean of many is a prediction. A state's shares are as the DFT code divides it among the atoms, and another division would give other shares.", "zero_of_the_shifts": "The blank only adds HfO₂ to HfO₂, which should shift nothing, yet its vacuum step lies 0.21 ± 0.05 V from that of the stack with no layer, for an unknown cause. So the zero of these shifts is unsure by about that much, and those from the blank were mostly more negative than the measured ones.", "threshold_shift_of_all_cells_V": {"mean": -0.517, "standard_error": 0.073, "cells": 127, "mean_from_the_stack_with_no_layer": -0.297}, "r2SCAN": {"vacuum_step_hafnia_less_silica_eV": -2.04, "slab_gap_eV": 3.746, "highest_filled_state_shares": {"Si": 0.03, "O": 0.95, "Hf": 0.0, "Po": 0.0, "Y": 0.01}, "lowest_empty_state_shares": {"Si": 0.01, "O": 0.44, "Hf": 0.05, "Po": 0.48, "Y": 0.02}, "threshold_shift_V": 0.067, "largest_force_left_eV_per_angstrom": 0.068, "dopants": {"Po": {"effective_coordination_number": 3.83, "oxygen_bond_angstrom": 2.101, "share_of_its_oxygens_on_Si": 0.38, "share_of_its_oxygens_on_Hf": 0.5}, "Y": {"effective_coordination_number": 5.23, "oxygen_bond_angstrom": 2.268, "share_of_its_oxygens_on_Si": 0.42, "share_of_its_oxygens_on_Hf": 0.58}}, "Si_O_Si_bridges": 43, "oxygens_on_one_Si": 10, "O_O_bonds": 0}, "structure_from_the_learned_potentials": {"cell_angstrom": [10.5, 10.5, 28.0], "elements": "Si O O O O O Si Si Si O O Si O O O O Si O Si O O Si Si O O O Si O O Si O O Si Si O Si O Si O O Si Si Si O O O O O Si O O O O O O O O O Si O O O Si O Si O Si O O O Si O Hf Hf Hf O O O O O O O O O O O O Hf Hf Hf O O Hf Hf Hf O Hf Hf O Hf Hf O O O O O Hf O O O Hf Hf O Hf O O O Hf O Hf O O O O O O O O Hf O O O O O O Hf Hf Hf O Hf O O O O O Po Y O O O Po Y O O O", "tags": "11100010111010010101100000010100011110001100100101010010101101101001010122221122211221111112112221212121112211112111221221111222221221212221112211111111111", "positions_angstrom": [[8.36, 5.642, 11.298], [9.124, 5.317, 9.909], [6.79, 8.774, 9.716], [1.648, 9.165, 5.688], [3.771, 7.743, 5.31], [7.476, 1.032, 5.951], [2.91, 1.901, 12.098], [8.667, 5.42, 8.365], [5.908, 4.139, 11.949], [4.554, 9.561, 14.175], [5.587, 2.733, 11.242], [5.131, 8.196, 6.097], [4.193, 7.475, 12.593], [7.151, 5.95, 8.245], [3.136, 3.356, 7.254], [7.343, 6.844, 11.128], [9.757, 3.975, 6.342], [7.457, 4.358, 11.617], [4.71, 3.02, 7.226], [3.271, 1.601, 10.532], [1.773, 4.191, 9.565], [0.182, 9.459, 6.304], [2.316, 7.725, 6.007], [6.136, 0.165, 7.974], [9.752, 8.157, 5.967], [8.655, 4.036, 7.531], [6.038, 0.501, 6.414], [6.568, 9.037, 12.373], [9.465, 2.635, 5.537], [1.737, 4.461, 11.192], [4.958, 1.707, 6.288], [1.26, 6.576, 5.588], [10.224, 6.617, 6.152], [7.437, 8.431, 11.197], [4.162, 1.689, 13.122], [4.805, 1.915, 10.113], [8.942, 9.083, 11.23], [5.891, 5.716, 7.256], [1.317, 1.88, 8.555], [0.708, 3.971, 7.059], [6.602, 10.327, 9.439], [3.841, 6.533, 11.371], [0.189, 0.71, 8.714], [9.818, 6.382, 7.724], [8.354, 0.884, 12.442], [0.458, 9.828, 7.88], [9.933, 0.17, 5.589], [5.399, 0.42, 10.368], [9.016, 1.282, 6.305], [1.678, 1.028, 12.685], [6.062, 6.858, 6.082], [10.372, 0.565, 10.304], [9.345, 1.273, 7.925], [4.539, 5.926, 8.147], [3.786, 7.461, 10.022], [2.402, 7.455, 7.617], [9.261, 6.045, 12.57], [9.585, 5.311, 5.414], [4.435, 7.939, 14.135], [2.33, 5.937, 11.446], [4.741, 8.423, 7.668], [0.539, 7.35, 16.868], [8.949, 0.234, 11.102], [5.104, 2.772, 8.77], [10.16, 4.926, 13.333], [5.697, 9.625, 5.591], [1.774, 3.389, 8.124], [0.359, 4.223, 12.021], [5.662, 4.224, 6.656], [4.911, 5.289, 11.399], [3.788, 7.325, 8.424], [7.884, 0.642, 9.915], [4.373, 4.576, 22.25], [7.873, 9.828, 22.268], [6.122, 1.911, 21.153], [7.873, 0.796, 20.875], [4.716, 10.297, 17.671], [2.318, 9.65, 17.916], [6.124, 8.534, 22.637], [4.374, 3.322, 20.665], [7.876, 8.577, 20.682], [6.118, 4.776, 18.492], [7.86, 7.319, 17.026], [6.12, 5.723, 22.682], [6.119, 0.477, 22.689], [0.386, 10.442, 15.415], [6.217, 2.128, 18.918], [4.362, 2.877, 14.847], [4.224, 8.441, 18.497], [6.122, 6.185, 16.571], [6.139, 7.896, 19.041], [4.373, 0.795, 20.868], [7.448, 3.508, 15.095], [0.88, 3.536, 18.484], [4.372, 9.83, 22.265], [0.872, 0.796, 20.868], [0.872, 4.577, 22.255], [7.882, 3.56, 18.54], [4.375, 8.575, 20.681], [6.156, 1.079, 17.12], [7.871, 4.575, 22.253], [1.049, 1.971, 17.236], [2.622, 0.48, 22.686], [7.934, 2.361, 16.801], [7.553, 10.213, 17.338], [4.375, 2.413, 16.982], [2.624, 7.165, 21.162], [9.619, 3.284, 22.628], [9.529, 2.181, 18.973], [9.838, 9.741, 18.466], [4.394, 3.702, 18.621], [9.547, 6.035, 17.312], [9.626, 8.536, 22.638], [7.988, 8.652, 18.533], [9.566, 7.287, 19.031], [0.65, 5.769, 14.311], [7.873, 6.051, 20.87], [9.622, 1.914, 21.157], [9.137, 3.927, 14.13], [9.624, 7.167, 21.163], [2.624, 5.724, 22.683], [9.541, 4.7, 18.821], [0.473, 4.654, 16.798], [2.94, 7.644, 14.826], [6.225, 1.645, 15.091], [2.624, 3.284, 22.62], [0.868, 3.323, 20.671], [9.624, 0.479, 22.69], [2.623, 1.913, 21.151], [7.872, 3.324, 20.668], [2.792, 2.106, 19.086], [9.622, 5.724, 22.683], [0.874, 6.048, 20.869], [2.991, 1.122, 15.357], [0.873, 8.574, 20.681], [0.866, 8.422, 18.529], [0.872, 9.83, 22.264], [6.123, 7.166, 21.161], [6.121, 3.282, 22.622], [2.815, 0.993, 17.396], [2.575, 7.412, 19.124], [2.988, 4.218, 14.828], [4.374, 6.049, 20.864], [2.623, 8.536, 22.635], [5.909, 3.764, 13.537], [1.995, 10.168, 14.254], [6.157, 0.456, 12.985], [8.019, 4.862, 16.558], [5.627, 7.083, 14.857], [5.678, 4.314, 15.855], [2.11, 5.858, 15.761], [9.671, 0.84, 17.063], [2.722, 3.491, 12.029], [2.675, 4.562, 18.35], [4.443, 6.955, 17.253]]}, "structure_after_r2SCAN": {"cell_angstrom": [10.5, 10.5, 28.0], "elements": "Si O O O O O Si Si Si O O Si O O O O Si O Si O O Si Si O O O Si O O Si O O Si Si O Si O Si O O Si Si Si O O O O O Si O O O O O O O O O Si O O O Si O Si O Si O O O Si O Hf Hf Hf O O O O O O O O O O O O Hf Hf Hf O O Hf Hf Hf O Hf Hf O Hf Hf O O O O O Hf O O O Hf Hf O Hf O O O Hf O Hf O O O O O O O O Hf O O O O O O Hf Hf Hf O Hf O O O O O Po Y O O O Po Y O O O", "tags": "11100010111010010101100000010100011110001100100101010010101101101001010122221122211221111112112221212121112211112111221221111222221221212221112211111111111", "positions_angstrom": [[8.377, 5.68, 11.291], [9.135, 5.357, 9.906], [6.75, 8.768, 9.722], [1.648, 9.165, 5.688], [3.771, 7.743, 5.31], [7.476, 1.032, 5.951], [2.918, 1.934, 12.098], [8.667, 5.42, 8.365], [5.949, 4.158, 11.904], [4.602, 9.629, 14.122], [5.653, 2.725, 11.233], [5.131, 8.196, 6.097], [4.3, 7.461, 12.568], [7.151, 5.95, 8.245], [3.136, 3.356, 7.254], [7.316, 6.849, 11.152], [9.757, 3.975, 6.342], [7.503, 4.373, 11.604], [4.71, 3.02, 7.226], [3.29, 1.642, 10.536], [1.795, 4.208, 9.558], [0.182, 9.459, 6.304], [2.316, 7.725, 6.007], [6.136, 0.165, 7.974], [9.752, 8.157, 5.967], [8.655, 4.036, 7.531], [6.038, 0.501, 6.414], [6.586, 9.073, 12.378], [9.465, 2.635, 5.537], [1.755, 4.499, 11.176], [4.958, 1.707, 6.288], [1.26, 6.576, 5.588], [10.224, 6.617, 6.152], [7.414, 8.435, 11.189], [4.187, 1.746, 13.104], [4.826, 1.925, 10.115], [8.921, 9.072, 11.181], [5.891, 5.716, 7.256], [1.317, 1.88, 8.555], [0.708, 3.971, 7.059], [6.59, 10.32, 9.435], [3.888, 6.54, 11.347], [0.189, 0.71, 8.714], [9.818, 6.382, 7.724], [8.372, 0.885, 12.421], [0.458, 9.828, 7.88], [9.933, 0.17, 5.589], [5.399, 0.423, 10.377], [9.016, 1.282, 6.305], [1.715, 1.033, 12.697], [6.062, 6.858, 6.082], [10.381, 0.554, 10.303], [9.345, 1.273, 7.925], [4.539, 5.926, 8.147], [3.804, 7.483, 10.019], [2.402, 7.455, 7.617], [9.276, 6.119, 12.557], [9.585, 5.311, 5.414], [4.525, 8.002, 14.087], [2.373, 5.962, 11.453], [4.741, 8.423, 7.668], [0.658, 7.472, 16.826], [8.957, 0.224, 11.08], [5.104, 2.772, 8.77], [10.206, 5.017, 13.306], [5.697, 9.625, 5.591], [1.774, 3.389, 8.124], [0.365, 4.297, 11.987], [5.662, 4.224, 6.656], [4.93, 5.27, 11.323], [3.788, 7.325, 8.424], [7.88, 0.625, 9.905], [4.465, 4.776, 22.201], [7.965, 10.028, 22.219], [6.215, 2.112, 21.104], [7.965, 0.996, 20.827], [4.807, 10.453, 17.641], [2.425, 9.792, 17.854], [6.216, 8.734, 22.588], [4.466, 3.523, 20.616], [7.969, 8.778, 20.634], [6.199, 4.942, 18.439], [7.957, 7.488, 16.98], [6.213, 5.923, 22.634], [6.212, 0.677, 22.64], [0.55, 10.529, 15.448], [6.301, 2.305, 18.886], [4.418, 2.978, 14.808], [4.311, 8.592, 18.442], [6.222, 6.332, 16.555], [6.233, 8.05, 18.989], [4.465, 0.996, 20.819], [7.49, 3.645, 15.07], [0.949, 3.698, 18.434], [4.464, 10.03, 22.216], [0.964, 0.997, 20.82], [0.965, 4.777, 22.206], [7.973, 3.731, 18.496], [4.467, 8.776, 20.633], [6.238, 1.239, 17.102], [7.963, 4.776, 22.205], [1.137, 2.125, 17.21], [2.715, 0.68, 22.637], [8.004, 2.519, 16.768], [7.638, 10.379, 17.31], [4.46, 2.557, 16.948], [2.716, 7.366, 21.113], [9.711, 3.484, 22.58], [9.622, 2.364, 18.919], [9.936, 9.905, 18.386], [4.473, 3.867, 18.566], [9.63, 6.199, 17.263], [9.718, 8.736, 22.59], [8.083, 8.818, 18.483], [9.664, 7.464, 18.981], [0.717, 5.858, 14.257], [7.966, 6.251, 20.821], [9.714, 2.114, 21.108], [9.194, 4.021, 14.121], [9.716, 7.367, 21.114], [2.717, 5.925, 22.634], [9.614, 4.893, 18.793], [0.536, 4.788, 16.756], [3.038, 7.697, 14.777], [6.292, 1.768, 15.069], [2.716, 3.484, 22.572], [0.96, 3.524, 20.622], [9.716, 0.679, 22.641], [2.715, 2.113, 21.103], [7.964, 3.524, 20.619], [2.892, 2.285, 19.042], [9.715, 5.924, 22.634], [0.966, 6.249, 20.82], [3.089, 1.231, 15.342], [0.965, 8.775, 20.632], [0.961, 8.582, 18.466], [0.965, 10.031, 22.215], [6.216, 7.367, 21.113], [6.214, 3.482, 22.573], [2.897, 1.145, 17.366], [2.664, 7.578, 19.077], [3.035, 4.298, 14.836], [4.466, 6.249, 20.816], [2.715, 8.737, 22.586], [5.924, 3.846, 13.502], [2.136, 10.239, 14.27], [6.197, 0.516, 12.951], [8.098, 5.016, 16.521], [5.739, 7.201, 14.83], [5.746, 4.467, 15.818], [2.162, 5.95, 15.716], [9.761, 0.99, 16.974], [2.704, 3.518, 12.042], [2.758, 4.726, 18.249], [4.525, 7.1, 17.205]]}, "run_times": ["melt and quench of 2 cells with the learned potential PET-MAD, 64 runs (155 atoms): 2,011 to 4,575 s each on 4 vCPUs (AMD EPYC, Intel Xeon).", "r²SCAN relaxation, 128 runs (155 atoms): 317 to 1,698 s each on 16 vCPUs (AMD EPYC, Intel Xeon).", "HSE06 single point, 4 runs (155 atoms): 602 to 861 s each on 16 vCPUs (AMD EPYC)."]}